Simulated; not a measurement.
{"formula": "AlSb", "crystal": "AlSb", "space_group": "F-43m", "property": "how much a point defect lowers the lattice thermal conductivity", "of": {"defect": "N on Sb's site", "site": "4c (0.25, 0.25, 0.25)", "charge": 0, "unpaired_electrons": 0, "guest's_distance_from_that_site_in_r²SCAN_Å": 0.0, "masses_amu": {"N": 14.0, "Sb": 121.8}, "1e20_per_cm3_as_percent_of_the_atoms": 0.3}, "series": ["Defects on Sb's site in AlSb, at a charge of 0, as scatterers of heat", "N on Sb's site in AlSb, at each charge, as a scatterer of heat", "N on Sb's site in different crystals, at a charge of 0, as a scatterer of heat"], "method": {"programs": "VASP 6.6.1 for the forces, phono3py 4.13 for three-phonon scattering and the Boltzmann equation, FourPhonon 1.3 for four-phonon scattering, and our own scripts for the sum over the three lowest branches, isotope scattering (by Tamura's formula), relaxations, force constants and T-matrix", "steps": ["The defect's spin and starting structure were taken from a separate search of ours in VASP, among several structures. By that search's energies in r²SCAN+rVV10, set against HSE06's band edges, this is its stable charge for Fermi levels from 0 to 1.33 eV above the valence-band top, in a gap of 1.76 eV.", "It was relaxed in r²SCAN in supercells of 64 and 216 sites, and from r²SCAN's structure in HSE06 and in PBEsol in 64, each at that method's own lattice constants. Since one k-point can distort a defect in the small supercell, r²SCAN relaxed it there with 4 symmetric ones, and the force that one alone then leaves was taken out of the other two methods' relaxations. Its distances and stretching constants are given for the large supercell in r²SCAN, and for the small one in the other two.", "In each of those, force constants were calculated for the guest and its first neighbours, and for any far-moved or spin-bearing atoms and their neighbours, by moves of ±0.02 Å, with symmetry used for equivalent atoms. HSE06 and PBEsol take the change from the small supercell to the large one from r²SCAN. Further out, to about 12 Å, the change in the force constants comes from the defect's strain and the pure crystal's third-order constants.", "Each phonon's rate of scattering is the T-matrix's, which holds to all orders for one defect in an endless crystal (after Mingo and others, 2010). It's averaged over the defect's orientations, multiplied by the concentration, and added to the phonon's other rates. A rate that is given for a frequency is a weighted mean over the phonons within about 12% of it, each scaled to it as the fourth power (or within about 20% and as the square, for the pure crystal's). So near a sharp resonance it can be far from the rate at that very frequency. Mass and bonds interfere, so their separate parts don't add up to the whole. A resonance here is a frequency at which one scattering channel's phase shift rises through an odd multiple of π/2, where that channel scatters as strongly as it can. It may be sharp or very broad, and is counted only if the shift goes on by at least 0.1π before it falls back. The shifts are found with the crystal's spectrum smoothed over about 0.2% of its highest frequency, so a resonance that needs a sharper feature of that spectrum, such as a flat band's edge, isn't counted. In 200 tests on coarser grids of frequencies and wavevectors, 96% gave the same result within 3%. In the others the lowest resonance moved by up to 60%, or was found on only one grid.", "The pure crystal was relaxed in each method, at 0 K and with no thermal expansion. HSE06's was relaxed in r²SCAN with the hybrid's change in the forces and stress added, as found in a supercell of 64 atoms.", "Its harmonic force constants come from moving each atom by ±0.02 Å, in r²SCAN in a supercell of 216 atoms. HSE06's and PBEsol's are those, plus the method's own difference from r²SCAN in 64 atoms. Each supercell has one k-point, away from Γ, and a cutoff of 420 eV. The dipoles' long-range part has VASP's Born charges in PBEsol, and the electronic permittivity in r²SCAN from our DFT code. It's multiplied by 1.05 in HSE06 and 0.91 in PBEsol, as fitted to their distant force constants.", "Its third- and fourth-order constants were fitted to the forces in small, randomly shaken supercells, in r²SCAN and in PBEsol. HSE06 has no fit of its own. It takes r²SCAN's, with the third order multiplied by 1.04, the ratio of the two methods' cubic forces in one shaken supercell.", "The conductivity is the lattice's alone, with three-phonon, four-phonon and natural isotope scattering, and is a mean over directions unless one is named. Relaxation times were summed over a mesh of 29,791 wavevectors, except in the three lowest branches, which our own script summed over 6,000 distinct ones that crowd towards Γ. There the three- and four-phonon rates are interpolated, with the three-phonon ones near Γ calculated on meshes two and four times as fine. For longer waves than were calculated, both are taken to fall as the square of the frequency. What the full solution of the Boltzmann equation adds to the relaxation times' result was taken from a mesh of 9,261 wavevectors, and the tunnelling between branches was added."], "known_error": "This method missed our pass mark against measurements at 300 K. For 11 impurities that give few free carriers, r²SCAN's added thermal resistivity is typically off by a factor of 1.6, either way, where the mark was 1.5. The worst three are off by 2.5 to 3, and the conductivity itself typically by 22%. Of 21 pairs of their samples that differ clearly, 15 are in the right order. A twelfth impurity gave no result. The change in the force constants is cut off beyond the nearest atoms, in every method alike. Against r²SCAN's own forces for a frozen sound wave, on ten dopants, that put the bonds' part of the scattering off by about 10% in the middle of the acoustic band, and by a typical factor of 1.5 (2.7 at worst) at the lowest frequencies tested, either way. Against published calculations of 12 defects, r²SCAN's added resistivity is within 40% for nine. For three shallow dopants it's about two to four times smaller than theirs, which we haven't explained."}, "results": {"r²SCAN": {"mean_conductivity_at_300_K_W_per_m_K": {"pure": 62.6, "1e17 per cm³": 62.3, "1e18 per cm³": 60.0, "1e19 per cm³": 47.5, "1e20 per cm³": 25.1, "1e21 per cm³": 9.61}, "defects_per_cm3_that_lower_it_by": {"a tenth": 2.8e+18, "half": 5.3e+19}, "with_1e20_defects_per_cm3": {"fall_at_300_K_percent": 60, "added_thermal_resistivity_at_300_K_m_K_per_kW": 24, "conductivity_at_300_K_with_part_of_the_scattering_W_per_m_K": {"the change of mass alone": 32.0, "the change of the bonds alone": 29.9}, "other_conductivities_W_per_m_K": {"at 200 K": {"pure": 104, "with_defects": 34.7}, "at 400 K": {"pure": 42.9, "with_defects": 20.0}, "at 600 K": {"pure": 25.1, "with_defects": 14.4}, "with boundaries that limit free paths to 20 nm, at 300 K": {"pure": 6.33, "with_defects": 3.78}, "with boundaries that limit free paths to 100 nm, at 300 K": {"pure": 17.9, "with_defects": 7.56}, "with boundaries that limit free paths to 1000 nm, at 300 K": {"pure": 42.6, "with_defects": 15.0}}, "below_which_half_of_the_heat_is_carried_by_relaxation_times_at_300_K": {"frequency_THz": {"pure": 1.9}, "free_path_nm": {"pure": 350}}, "mean_scattering_rates_of_phonons_at_300_K_per_ns": {"0.5 THz": {"by_the_defects": 0.063, "by_their_mass_alone": 0.05, "by_their_bonds_alone": 0.014, "in_the_pure_crystal": 1.5}, "1 THz": {"by_the_defects": 1.3, "by_their_mass_alone": 0.79, "by_their_bonds_alone": 0.57, "in_the_pure_crystal": 2.8}, "1.5 THz": {"by_the_defects": 12, "by_their_mass_alone": 4.6, "by_their_bonds_alone": 8.0, "in_the_pure_crystal": 8.6}, "2 THz": {"by_the_defects": 50, "by_their_mass_alone": 17, "by_their_bonds_alone": 41, "in_the_pure_crystal": 19}, "3 THz": {"by_the_defects": 140, "by_their_mass_alone": 78, "by_their_bonds_alone": 130, "in_the_pure_crystal": 14}}}, "lowest_resonance": {"frequency_THz": 3.2}, "the_guest's_neighbours": [{"to": "4 Al", "stretching_constant_eV_per_Å2": 2.8}], "Sb's_neighbours_in_the_pure_crystal": [{"to": "4 Al", "distance_Å": 2.68, "stretching_constant_eV_per_Å2": 5.0}], "principal_stiffnesses_against_moving_that_atom_alone_eV_per_Å2": {"N": [9.6, 9.6, 9.6], "Sb in the pure crystal": [9.1, 9.1, 9.1]}}, "PBEsol": {"mean_conductivity_at_300_K_W_per_m_K": {"pure": 40.7, "1e17 per cm³": 40.6, "1e18 per cm³": 40.0, "1e19 per cm³": 35.4, "1e20 per cm³": 21.4, "1e21 per cm³": 8.56}, "defects_per_cm3_that_lower_it_by": {"a tenth": 7.2e+18, "half": 1.2e+20}, "with_1e20_defects_per_cm3": {"fall_at_300_K_percent": 47, "added_thermal_resistivity_at_300_K_m_K_per_kW": 22, "conductivity_at_300_K_with_part_of_the_scattering_W_per_m_K": {"the change of mass alone": 26.5, "the change of the bonds alone": 25.3}, "other_conductivities_W_per_m_K": {"at 200 K": {"pure": 68.7, "with_defects": 30.2}, "at 400 K": {"pure": 28.0, "with_defects": 16.7}, "at 600 K": {"pure": 16.6, "with_defects": 11.5}, "with boundaries that limit free paths to 20 nm, at 300 K": {"pure": 5.02, "with_defects": 3.17}, "with boundaries that limit free paths to 100 nm, at 300 K": {"pure": 12.2, "with_defects": 6.1}, "with boundaries that limit free paths to 1000 nm, at 300 K": {"pure": 25.9, "with_defects": 12.3}}, "below_which_half_of_the_heat_is_carried_by_relaxation_times_at_300_K": {"frequency_THz": {"pure": 1.3}, "free_path_nm": {"pure": 400}}, "mean_scattering_rates_of_phonons_at_300_K_per_ns": {"0.5 THz": {"by_the_defects": 0.076, "by_their_mass_alone": 0.061, "by_their_bonds_alone": 0.016, "in_the_pure_crystal": 1.7}, "1 THz": {"by_the_defects": 1.8, "by_their_mass_alone": 0.99, "by_their_bonds_alone": 0.89, "in_the_pure_crystal": 3.1}, "1.5 THz": {"by_the_defects": 22, "by_their_mass_alone": 7.9, "by_their_bonds_alone": 16, "in_the_pure_crystal": 17}, "2 THz": {"by_the_defects": 100, "by_their_mass_alone": 32, "by_their_bonds_alone": 100, "in_the_pure_crystal": 35}, "3 THz": {"by_the_defects": 210, "by_their_mass_alone": 140, "by_their_bonds_alone": 140, "in_the_pure_crystal": 35}}}, "lowest_resonance": {"frequency_THz": 2.8}, "the_guest's_neighbours": [{"to": "4 Al"}], "Sb's_neighbours_in_the_pure_crystal": [{"to": "4 Al", "distance_Å": 2.67, "stretching_constant_eV_per_Å2": 5.0}], "principal_stiffnesses_against_moving_that_atom_alone_eV_per_Å2": {"N": [9.5, 9.5, 9.5], "Sb in the pure crystal": [8.7, 8.7, 8.7]}}}, "structure": {"host": {"cell_in_Å": {"r²SCAN": {"a": 6.184}, "PBEsol": {"a": 6.169}}, "sites_in_r²SCAN": [["Al", "4a", 0.0, 0.0, 0.0], ["Sb", "4c", 0.25, 0.25, 0.25]], "starting_structure": "a measured one from the Crystallography Open Database"}, "the_guest's_place_in_r²SCAN_as_fractions_of_the_cell": [0.25, 0.25, 0.25], "nearby_atoms_in_r²SCAN_in_Å_from_the_guest_with_x_along_a_and_y_in_the_plane_of_a_and_b": [["N", 0.0, 0.0, 0.0], ["Al", -1.18, -1.18, -1.18], ["Al", 1.18, 1.18, -1.18], ["Al", 1.18, -1.18, 1.18], ["Al", -1.18, 1.18, 1.18], ["Sb", 2.95, 2.95, -0.01], ["Sb", -2.95, -2.95, -0.01], ["Sb", 2.95, -2.95, 0.01], ["Sb", -0.01, -2.95, -2.95], ["Sb", 2.95, 0.01, -2.95], ["Sb", -2.95, 2.95, 0.01], ["Sb", 0.0, 2.95, 2.95], ["Sb", -2.95, -0.01, -2.95], ["Sb", 0.01, 2.95, -2.95], ["Sb", 2.95, -0.01, 2.95], ["Sb", 0.01, -2.95, 2.95], ["Sb", -2.95, 0.01, 2.95]]}, "notes": {"on all the methods": ["These values are for this defect alone, spread at random, with no clusters or precipitates. The higher concentrations may be far more than the crystal can dissolve.", "Spin–orbit coupling is left out.", "In r²SCAN, the added resistivity at 1e20 per cm³ changes by 0.92% without the finest mesh of wavevectors, by relaxation times.", "The pure crystal's own force constants and scattering rates were calculated once beforehand, in 218 core-hours, which the runs below leave out."]}, "run_times": ["r²SCAN relaxation in VASP, 4 runs (64 to 216 atoms): 579 to 1,794 s each on 32 vCPUs (AMD EPYC, Intel Xeon).", "r²SCAN relaxation in VASP (64 atoms): 97 s on 16 vCPUs (AMD EPYC).", "r²SCAN force constants in VASP (64 atoms): 662 s on 16 vCPUs (Intel Xeon).", "the change in the force constants, and the supercell's stability, 4 runs: 1 to 2 s each on 4 vCPUs (AMD EPYC, Intel Xeon).", "r²SCAN force constants in VASP, 3 runs (216 atoms): 1,758 to 3,122 s each on 32 vCPUs (AMD EPYC, Intel Xeon).", "the T-matrix, and the Boltzmann equation in phono3py, 3 runs: 329 to 438 s each on 16 vCPUs (AMD EPYC, Intel Xeon).", "the scattering's phase shifts, for any resonances, 3 runs: 84 to 94 s each on 16 vCPUs (AMD EPYC).", "HSE06 relaxation in VASP (64 atoms): 397 s on 16 vCPUs (Intel Xeon).", "HSE06 force constants in VASP (64 atoms): 1,702 s on 16 vCPUs (AMD EPYC).", "PBEsol relaxation in VASP (64 atoms): 91 s on 16 vCPUs (Intel Xeon).", "PBEsol force constants in VASP (64 atoms): 294 s on 16 vCPUs (AMD EPYC)."]}